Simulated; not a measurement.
{"formula": "Sc3Zn", "space_group": "Immm", "property": "relaxed structure and formation energy", "method": {"name": "r²SCAN", "program": "dft", "known_error": "On alloys and other crystals with few anions or none in our tests, it missed measured formation enthalpies by 0.05 eV per atom and volumes by 1.5% on average. Its competing phases and elements may have used any of our builds. Put on one zero, their energies agreed within 0.13 meV per atom in nine of ten, but about one magnetic run in fifty ended in another state."}, "notes": ["A learned potential took the relaxation's first steps, and DFT finished it. No distortion of lower symmetry was looked for, except any that an order of spins or orbitals brings, so the crystal may be unstable against one.", "The hull is built from a list of measured and predicted phases of these elements, in the same method. Most of those were relaxed by a learned potential and then loosely by DFT, which in a few left the potential's cell as it was.", "In our tests the cohesive energies of 22 transition metals missed by 0.4 eV per atom on average, and a compound carries its elements' errors in proportion.", "The states at the Fermi level are averaged over about 0.1 eV.", "A label such as Sc1 counts that element's sites, in the structure's order.", "The formation energy is relative to hcp Sc (ferromagnetic in r²SCAN, unlike the real metal; the moments lower that metal by about 40 meV per Sc atom) and hcp Zn."], "values": {"formation_energy_eV_per_atom": -0.175, "energy_above_hull_meV_per_atom": 46, "cohesive_energy_eV_per_atom": 3.56, "band_gap_eV": 0.0, "states_at_fermi_level_per_eV_per_atom": 0.76, "unenhanced_sommerfeld_coefficient_mJ_per_K2_per_mol_of_atoms": 1.79, "density_g_per_cm3": 3.86, "volume_Å3_per_atom": 21.54, "magnetic_order": "none", "dimensions_of_bonding": 3, "is_polar": false, "nearest_neighbours_Å": {"Sc–Zn": 2.83}, "neighbours": {"Sc1": "4 Zn at 2.96 Å and 10 Sc (4 at 3.29, 4 at 3.41 and 2 at 3.46 Å)", "Sc2": "2 Zn at 2.83 Å and 10 Sc at 3.04 to 3.46 Å", "Zn": "8 Sc (4 at 2.83 and 4 at 2.96 Å) [cube]"}, "shortest_distances_of_other_pairs_Å": {"Zn–Zn": 3.46}, "lowest_mixture_of_other_formulas": [{"formula": "Sc2Zn", "space_group": "Pnma", "share_of_atoms": 0.75, "formation_energy_eV_per_atom": -0.295, "structure_is_from": "OQMD"}, {"formula": "Sc", "share_of_atoms": 0.25}], "energy_above_that_mixture_meV_per_atom": 46}, "structure": {"cell": {"a": 3.46, "b": 4.81, "c": 10.354}, "sites": [["Sc", "2a", 0, 0, 0], ["Sc", "4j", 0.5, 0, 0.2836], ["Zn", "2c", 0.5, 0.5, 0]], "relaxed_in": "r²SCAN", "before_relaxation": {"source": "a calculated one from the Alexandria database", "space_group": "Immm", "cell": {"a": 3.459, "b": 4.825, "c": 10.352}, "sites": [["Sc", "2a", 0, 0, 0], ["Sc", "4j", 0.5, 0, 0.2817], ["Zn", "2c", 0.5, 0.5, 0]]}}, "notes_on_the_results": {"notes": ["Another structure of this formula, one built by analogy with a form of Sc₃Hg, in space group P6_3/mmc, lies 38 meV per atom above the crystal.", "No lower state came from starting with parallel or opposed spins."]}, "run_times": {"relaxation_and_ground_state": ["The learned potential PET-MAD, first guess at the structure, which DFT may not use (4 atoms): 13 s on 4 vCPUs (AMD EPYC).", "r²SCAN single point, 10 runs: from 7 s (4 atoms, 576 k-points, light settings) to 16 s (8 atoms, 270 k-points, spin-polarised, light settings) on 4 vCPUs (AMD EPYC), summing to 2.0 min.", "r²SCAN single point (8 atoms, 288 k-points, spin-polarised, light settings): 9 s on 16 vCPUs (AMD EPYC).", "r²SCAN relaxation (4 atoms, 480 k-points, 6 steps): 16 s on 4 vCPUs (AMD EPYC).", "r²SCAN relaxation (4 atoms, 2,560 k-points, 5 steps): 16 s on 16 vCPUs (AMD EPYC).", "r²SCAN single point with band energies (4 atoms, 540 k-points, bands at 408 k-points): 16 s on 4 vCPUs (AMD EPYC).", "Together these used 18 vCPU-minutes."]}}